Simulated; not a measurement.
{"material": "amorphous SiO₂/largely crystalline HfO₂ with an oxide layer of 75% Ge and 25% Ba", "family": "dipole layers between amorphous silica and largely crystalline hafnia", "design": {"dopant": "Ba", "codopant": "Ge", "share": 75}, "added_cations_1e14_per_cm2": {"Ba": 1.81, "Ge": 5.44}, "method": "Learned potentials made this structure. NEP89 quenched the two films, and PET-MAD relaxed them, and then, with every mass set to 25 u, melted the middle of the stack at 5000 K, held it at 3200 K for 4.5 ps, cooled it to 1400 K in 9 ps and then to 100 K, and relaxed it. r²SCAN at 500 eV (PAW, Γ point, dipole correction) then relaxed it for up to 12 steps, towards 0.12 eV/Å. Atoms tagged 0 stayed where the potentials put them, and those tagged 2 moved as one body. The undoped stacks' and crystalline oxides' values were calculated beforehand in the DFT code, with the same PAW files. A threshold shift is the vacuum step of a blank, which is the same stack with a layer of HfO₂, less this stack's.", "check_against_measurements": "This method missed its check: for six elements, differences between mean shifts were 0.32 V off, where 0.25 was allowed and predicting no change gives 0.44. That supports a large change's direction, and not its size. The other quantities are unchecked. No measured shift was compared for Ba. No measured shift was compared for Ge.", "limits": "There is no silicon channel, gate metal or fixed charge, and the layer was put at the interface by hand. The potentials have no explicit long-range electrostatics. PET-MAD's energies favour large dipoles more than r²SCAN's do, so it probably exaggerates differences between layers. The slab's free faces can set its gap. The melt's height is fixed by an assumed volume for each oxide, which the added thickness mostly repeats.", "note": "This is one small glass. Its step scatters from glass to glass by 0.6 to 1.2 V, depending on the layer, so only the mean of many is a prediction. A state's shares are as the DFT code divides it among the atoms, and another division would give other shares.", "zero_of_the_shifts": "The blank only adds HfO₂ to HfO₂, which should shift nothing, yet its vacuum step lies 0.26 ± 0.05 V from that of the stack with no layer, for an unknown cause. So the zero of these shifts is unsure by about that much, and those from the blank were mostly more negative than the measured ones.", "threshold_shift_of_all_cells_V": {"mean": -0.513, "standard_error": 0.077, "cells": 126, "mean_from_the_stack_with_no_layer": -0.243}, "r2SCAN": {"vacuum_step_hafnia_less_silica_eV": -2.057, "slab_gap_eV": 3.71, "highest_filled_state_shares": {"O": 0.94, "Si": 0.04, "Hf": 0.0, "Ge": 0.01, "Ba": 0.02}, "lowest_empty_state_shares": {"O": 0.57, "Si": 0.01, "Hf": 0.18, "Ge": 0.21, "Ba": 0.03}, "threshold_shift_V": 0.199, "largest_force_left_eV_per_angstrom": 0.258, "dopants": {"Ba": {"effective_coordination_number": 4.15, "oxygen_bond_angstrom": 2.668, "share_of_its_oxygens_on_Si": 0.62, "share_of_its_oxygens_on_Hf": 0.5}, "Ge": {"effective_coordination_number": 4.08, "oxygen_bond_angstrom": 1.76, "share_of_its_oxygens_on_Si": 0.15, "share_of_its_oxygens_on_Hf": 0.6}}, "Si_O_Si_bridges": 45, "oxygens_on_one_Si": 6, "O_O_bonds": 0}, "structure_from_the_learned_potentials": {"cell_angstrom": [10.5, 10.5, 29.0], "elements": "O O Si O Si O O O O O Si Si O O O O O O O Si O O Si O O O O O Si O O O O Si O Si O Si O O Si O O O Si O O O Si O Si Si Si Si Si O O O O O O O O O Si Si Si Si O Si O Si Hf O O O Hf Hf O O O O O O Hf Hf O O O O O O O O O O O O O O O Hf Hf O O Hf Hf O O Hf Hf O O O Hf O O Hf Hf Hf O Hf O O O O O Hf O O Hf Hf O Hf O O O O Hf Hf O O Hf Hf Ge Ge O O O O Ge Ge Ge Ba O O Ge Ba O O O O O O O O", "tags": "0001001101111000001110110011010100000101011001001011111111001111100000001122122121212221211112212222221121111222212211221121211222112111121211121111111111111111111111", "positions_angstrom": [[3.497, 2.172, 6.122], [4.709, 10.22, 8.449], [0.591, 2.062, 8.484], [7.41, 2.591, 9.223], [2.102, 1.363, 6.132], [1.678, 7.81, 5.024], [2.385, 8.059, 12.432], [2.276, 3.158, 17.566], [9.574, 1.588, 8.14], [8.583, 0.533, 10.38], [6.921, 4.082, 9.66], [9.217, 5.441, 11.454], [5.72, 4.259, 10.777], [1.025, 2.388, 5.467], [9.637, 4.157, 6.215], [4.038, 8.484, 5.676], [7.383, 0.137, 8.091], [5.687, 0.768, 6.282], [4.513, 8.149, 10.672], [4.483, 5.072, 11.471], [10.162, 6.115, 10.268], [10.448, 8.305, 8.757], [4.791, 0.998, 9.493], [8.145, 4.694, 10.502], [1.365, 6.654, 7.405], [8.922, 6.267, 7.835], [8.311, 7.889, 9.981], [2.258, 7.746, 9.671], [2.509, 8.99, 5.782], [6.847, 3.259, 15.269], [2.26, 10.498, 5.257], [3.458, 1.354, 10.315], [4.19, 7.248, 8.053], [8.236, 1.189, 8.959], [9.948, 6.637, 5.489], [6.011, 10.142, 7.423], [7.526, 5.428, 5.795], [3.765, 7.188, 9.6], [5.747, 3.474, 6.197], [4.219, 1.594, 13.319], [4.978, 2.168, 6.736], [9.88, 4.572, 12.613], [0.871, 2.04, 10.056], [4.911, 2.234, 8.379], [9.001, 5.64, 6.344], [7.565, 9.342, 12.004], [5.216, 6.1, 6.157], [1.629, 1.094, 7.68], [1.989, 1.286, 10.943], [0.963, 3.523, 7.844], [4.037, 7.942, 12.233], [9.45, 7.082, 9.14], [7.348, 0.41, 11.486], [3.108, 2.755, 13.223], [8.641, 8.227, 11.552], [3.726, 5.669, 10.158], [3.676, 4.007, 12.379], [2.448, 3.202, 14.648], [6.573, 4.87, 8.25], [2.074, 9.091, 7.335], [1.602, 10.233, 11.071], [5.954, 0.674, 10.599], [1.13, 10.094, 13.603], [1.873, 2.104, 12.355], [1.192, 9.209, 12.261], [6.244, 4.941, 6.643], [4.938, 7.596, 6.685], [1.471, 7.997, 8.33], [6.199, 8.6, 6.957], [1.042, 6.544, 5.806], [1.518, 5.007, 5.522], [0.704, 3.779, 6.242], [9.83, 8.859, 19.929], [6.677, 2.051, 19.335], [6.285, 6.485, 22.161], [9.785, 3.962, 21.971], [6.07, 3.887, 19.898], [8.035, 5.369, 22.453], [8.03, 9.249, 23.907], [4.628, 7.678, 15.973], [6.285, 3.96, 21.969], [7.987, 4.842, 20.275], [2.784, 6.484, 22.162], [9.358, 9.692, 18.044], [4.534, 5.37, 22.453], [1.033, 0.122, 22.439], [8.038, 6.81, 23.973], [9.641, 4.808, 18.234], [9.784, 1.241, 22.153], [4.13, 8.132, 18.986], [9.668, 2.031, 18.899], [0.705, 0.973, 16.526], [4.609, 5.192, 20.386], [4.532, 9.25, 23.911], [4.534, 6.809, 23.976], [0.999, 5.19, 20.39], [6.282, 9.213, 21.957], [4.532, 3.996, 23.922], [9.784, 6.487, 22.151], [4.532, 1.554, 23.968], [9.785, 9.216, 21.955], [6.285, 7.959, 23.543], [3.119, 7.085, 17.148], [2.013, 5.701, 15.908], [2.784, 9.21, 21.957], [8.147, 6.072, 18.527], [10.049, 3.858, 19.874], [2.941, 5.637, 18.395], [8.136, 10.272, 20.316], [1.033, 5.37, 22.452], [9.785, 7.957, 23.538], [1.035, 3.996, 23.924], [1.034, 1.553, 23.97], [4.422, 4.687, 16.145], [2.784, 7.959, 23.544], [2.783, 1.236, 22.151], [9.216, 7.11, 17.158], [4.777, 1.104, 18.673], [9.784, 2.703, 23.551], [6.284, 2.702, 23.549], [10.1, 8.908, 15.288], [1.165, 1.45, 18.419], [8.033, 3.996, 23.925], [4.286, 2.807, 19.595], [2.782, 3.96, 21.968], [4.612, 10.263, 20.341], [6.939, 5.975, 15.751], [4.532, 0.12, 22.437], [1.029, 6.808, 23.973], [6.284, 1.237, 22.155], [8.091, 0.863, 18.572], [2.772, 4.277, 19.742], [8.034, 1.554, 23.971], [2.623, 9.216, 19.81], [7.39, 8.771, 15.865], [6.615, 4.588, 18.007], [1.078, 7.971, 19.765], [1.033, 9.248, 23.91], [1.421, 9.922, 15.617], [8.034, 0.123, 22.438], [1.33, 2.793, 19.89], [6.467, 7.348, 18.11], [6.067, 8.744, 19.686], [2.784, 2.702, 23.547], [6.131, 4.488, 16.284], [4.514, 0.047, 14.115], [1.816, 8.513, 17.01], [8.198, 7.626, 19.875], [0.878, 0.005, 20.119], [6.122, 0.302, 14.71], [8.998, 8.743, 16.588], [6.278, 7.53, 16.355], [6.516, 1.574, 15.803], [9.736, 2.091, 13.526], [3.34, 10.31, 15.33], [10.206, 8.625, 11.922], [2.735, 4.108, 16.164], [10.157, 6.225, 14.73], [4.593, 6.396, 12.491], [2.882, 0.331, 18.472], [8.529, 6.748, 12.281], [8.01, 1.151, 16.567], [4.698, 9.131, 13.092], [5.164, 1.861, 16.877], [7.621, 1.445, 12.634], [6.277, 10.132, 18.332]]}, "structure_after_r2SCAN": {"cell_angstrom": [10.5, 10.5, 29.0], "elements": "O O Si O Si O O O O O Si Si O O O O O O O Si O O Si O O O O O Si O O O O Si O Si O Si O O Si O O O Si O O O Si O Si Si Si Si Si O O O O O O O O O Si Si Si Si O Si O Si Hf O O O Hf Hf O O O O O O Hf Hf O O O O O O O O O O O O O O O Hf Hf O O Hf Hf O O Hf Hf O O O Hf O O Hf Hf Hf O Hf O O O O O Hf O O Hf Hf O Hf O O O O Hf Hf O O Hf Hf Ge Ge O O O O Ge Ge Ge Ba O O Ge Ba O O O O O O O O", "tags": "0001001101111000001110110011010100000101011001001011111111001111100000001122122121212221211112212222221121111222212211221121211222112111121211121111111111111111111111", "positions_angstrom": [[3.497, 2.172, 6.122], [4.709, 10.22, 8.449], [0.591, 2.062, 8.484], [7.405, 2.578, 9.22], [2.102, 1.363, 6.132], [1.678, 7.81, 5.024], [2.329, 7.884, 12.347], [2.251, 2.898, 17.366], [9.574, 1.588, 8.14], [8.572, 0.532, 10.388], [6.895, 4.059, 9.64], [9.231, 5.377, 11.384], [5.685, 4.168, 10.748], [1.025, 2.388, 5.467], [9.637, 4.157, 6.215], [4.038, 8.484, 5.676], [7.383, 0.137, 8.091], [5.687, 0.768, 6.282], [4.518, 8.005, 10.644], [4.424, 4.944, 11.429], [10.182, 6.074, 10.226], [10.448, 8.305, 8.757], [4.808, 0.991, 9.494], [8.095, 4.721, 10.46], [1.365, 6.654, 7.405], [8.922, 6.267, 7.835], [8.311, 7.839, 9.983], [2.248, 7.681, 9.66], [2.509, 8.99, 5.782], [7.093, 3.019, 14.954], [2.26, 10.498, 5.257], [3.469, 1.318, 10.314], [4.19, 7.248, 8.053], [8.236, 1.189, 8.959], [9.948, 6.637, 5.489], [6.011, 10.142, 7.423], [7.526, 5.428, 5.795], [3.738, 7.082, 9.571], [5.747, 3.474, 6.197], [4.18, 1.508, 13.406], [4.978, 2.168, 6.736], [9.905, 4.417, 12.46], [0.879, 1.989, 10.051], [4.911, 2.234, 8.379], [9.001, 5.64, 6.344], [7.558, 9.278, 11.983], [5.216, 6.1, 6.157], [1.629, 1.094, 7.68], [1.994, 1.196, 10.904], [0.963, 3.523, 7.844], [3.984, 7.785, 12.174], [9.461, 7.07, 9.13], [7.353, 0.356, 11.499], [3.052, 2.654, 13.22], [8.645, 8.165, 11.551], [3.672, 5.557, 10.115], [3.625, 3.857, 12.312], [2.284, 3.128, 14.576], [6.573, 4.87, 8.25], [2.074, 9.091, 7.335], [1.628, 10.134, 10.999], [5.955, 0.655, 10.62], [1.278, 9.979, 13.54], [1.859, 1.954, 12.34], [1.214, 9.104, 12.185], [6.244, 4.941, 6.643], [4.938, 7.596, 6.685], [1.471, 7.997, 8.33], [6.199, 8.6, 6.957], [1.042, 6.544, 5.806], [1.518, 5.007, 5.522], [0.704, 3.779, 6.242], [9.891, 8.429, 19.555], [6.745, 1.686, 18.987], [6.331, 6.091, 21.767], [9.831, 3.568, 21.578], [6.099, 3.508, 19.517], [8.081, 4.975, 22.06], [8.077, 8.854, 23.513], [4.737, 7.412, 15.63], [6.331, 3.566, 21.576], [8.04, 4.474, 19.891], [2.831, 6.09, 21.769], [9.427, 9.359, 17.708], [4.58, 4.976, 22.059], [1.079, -0.272, 22.045], [8.084, 6.416, 23.58], [9.622, 4.404, 17.81], [9.83, 0.847, 21.759], [4.197, 7.683, 18.7], [9.694, 1.678, 18.631], [0.706, 0.682, 16.29], [4.628, 4.808, 20.011], [4.578, 8.855, 23.517], [4.581, 6.415, 23.582], [1.08, 4.843, 19.935], [6.328, 8.818, 21.564], [4.579, 3.602, 23.528], [9.831, 6.093, 21.758], [4.578, 1.16, 23.574], [9.831, 8.821, 21.562], [6.331, 7.565, 23.15], [3.331, 6.855, 16.918], [2.136, 5.619, 15.699], [2.831, 8.816, 21.563], [8.15, 5.698, 18.147], [10.079, 3.526, 19.485], [3.4, 5.041, 17.765], [8.073, 9.829, 19.902], [1.08, 4.976, 22.058], [9.831, 7.563, 23.144], [1.081, 3.602, 23.53], [1.08, 1.159, 23.576], [4.527, 4.214, 15.461], [2.831, 7.564, 23.15], [2.83, 0.842, 21.758], [9.342, 6.787, 16.946], [4.86, 0.762, 18.246], [9.831, 2.309, 23.157], [6.33, 2.308, 23.156], [10.386, 8.45, 15.094], [1.203, 1.121, 18.188], [8.079, 3.601, 23.532], [4.342, 2.416, 19.249], [2.829, 3.566, 21.574], [4.702, 9.888, 19.926], [7.055, 5.674, 15.476], [4.579, -0.274, 22.044], [1.076, 6.414, 23.58], [6.33, 0.843, 21.761], [8.146, 0.523, 18.168], [2.829, 3.881, 19.333], [8.08, 1.159, 23.578], [2.668, 8.846, 19.35], [7.59, 8.42, 15.441], [6.58, 4.282, 17.652], [1.128, 7.571, 19.512], [1.079, 8.854, 23.516], [1.534, 9.645, 15.517], [8.08, -0.271, 22.044], [1.36, 2.424, 19.659], [6.576, 7.102, 17.73], [6.265, 8.476, 19.346], [2.83, 2.308, 23.154], [6.184, 4.174, 15.902], [4.488, -0.103, 14.042], [2.034, 8.33, 17.083], [8.249, 7.217, 19.554], [0.907, -0.39, 19.743], [6.156, -0.014, 14.479], [9.138, 8.371, 16.269], [6.405, 7.26, 15.969], [6.692, 1.338, 15.396], [9.839, 1.94, 13.525], [3.459, 10.078, 15.365], [10.194, 8.623, 11.89], [2.846, 4.016, 16.088], [10.35, 5.819, 14.548], [4.533, 6.252, 12.462], [2.946, 0.073, 18.163], [8.599, 6.675, 12.269], [8.164, 0.859, 16.189], [4.589, 9.013, 12.997], [5.376, 1.652, 16.538], [7.642, 1.345, 12.693], [6.346, 9.805, 17.894]]}, "run_times": ["melt and quench of 2 cells with the learned potential PET-MAD, 64 runs (166 atoms): 2,185 to 6,612 s each on 4 vCPUs (AMD EPYC, Intel Xeon).", "r²SCAN relaxation, 128 runs (166 atoms): 106 to 1,053 s each on 16 vCPUs (AMD EPYC, Intel Xeon).", "HSE06 single point, 4 runs (166 atoms): 388 to 528 s each on 16 vCPUs (AMD EPYC)."]}